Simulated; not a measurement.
{"material": "amorphous SiO₂/largely crystalline HfO₂ with an oxide layer of 50% Al and 50% Ca, at 3.6×10¹⁴ cations/cm²", "family": "thinner and thicker dipole layers between amorphous silica and largely crystalline hafnia", "design": {"dopant": "Al", "codopant": "Ca", "share": 50, "cations": 4}, "added_cations_1e14_per_cm2": {"Al": 1.81, "Ca": 1.81}, "method": "Learned potentials made this structure. NEP89 quenched the two films, and PET-MAD relaxed them, and then, with every mass set to 25 u, melted the middle of the stack at 5000 K, held it at 3200 K for 4.5 ps, cooled it to 1400 K in 9 ps and then to 100 K, and relaxed it. r²SCAN at 500 eV (PAW, Γ point, dipole correction) then relaxed it for up to 12 steps, towards 0.12 eV/Å. Atoms tagged 0 stayed where the potentials put them, and those tagged 2 moved as one body. The undoped stacks' and crystalline oxides' values were calculated beforehand in the DFT code, with the same PAW files. A threshold shift is the vacuum step of a blank, which is the same stack with a layer of HfO₂, less this stack's. The blank's layer has as many cations as this one. What HSE06 adds to the blank is taken from a blank with eight. No cell was tested for whether bonds still join the silica to the hafnia.", "check_against_measurements": "At this dose the method failed its check. With La, Al and Y, mean shifts from the blank were 0.165 V off, where predicting no shift gives 0.166, though the three came out in the measured order. From the stack with no layer, which wasn't the check's zero, they were 0.05 V off. The measured values were interpolated or scaled from other doses, and the other elements and quantities are unchecked at this one. Measured with Al alone, in other stacks: +40 mV for each 10¹⁴/cm² (Suarez-Segovia et al., IEEE Electron Device Letters), and +0.12 V for 0.56 nm of its oxide (Zheng et al., IEEE Transactions on Electron Devices, 2022). No measured shift was compared for Ca.", "limits": "There is no silicon channel, gate metal or fixed charge, and the layer was put at the interface by hand. The potentials have no explicit long-range electrostatics. PET-MAD's energies favour large dipoles more than r²SCAN's do, so it probably exaggerates differences between layers. The slab's free faces can set its gap. The melt's height is fixed by an assumed volume for each oxide, which the added thickness mostly repeats.", "note": "This is one small glass. Its step scatters from glass to glass by 0.6 to 1.2 V, depending on the layer, so only the mean of many is a prediction. A state's shares are as the DFT code divides it among the atoms, and another division would give other shares.", "zero_of_the_shifts": "The blank only adds HfO₂ to HfO₂, which should shift nothing, yet its vacuum step lies 0.21 ± 0.05 V from that of the stack with no layer, for an unknown cause. So the zero of these shifts is unsure by about that much, and those from the blank were mostly more negative than the measured ones.", "threshold_shift_of_all_cells_V": {"mean": -0.305, "standard_error": 0.076, "cells": 128, "mean_from_the_stack_with_no_layer": -0.091}, "r2SCAN": {"vacuum_step_hafnia_less_silica_eV": -1.093, "slab_gap_eV": 3.806, "highest_filled_state_shares": {"O": 0.95, "Si": 0.04, "Hf": 0.0, "Ca": 0.01, "Al": 0.0}, "lowest_empty_state_shares": {"O": 0.41, "Si": 0.0, "Hf": 0.59, "Ca": 0.0, "Al": 0.0}, "threshold_shift_V": -0.786, "largest_force_left_eV_per_angstrom": 0.095, "dopants": {"Al": {"effective_coordination_number": 4.5, "oxygen_bond_angstrom": 1.821, "share_of_its_oxygens_on_Si": 0.38, "share_of_its_oxygens_on_Hf": 0.75}, "Ca": {"effective_coordination_number": 3.88, "oxygen_bond_angstrom": 2.316, "share_of_its_oxygens_on_Si": 0.38, "share_of_its_oxygens_on_Hf": 0.75}}, "Si_O_Si_bridges": 45, "oxygens_on_one_Si": 6, "O_O_bonds": 0}, "structure_from_the_learned_potentials": {"cell_angstrom": [10.5, 10.5, 28.0], "elements": "O Si Si O O Si Si O O Si O O O O O O Si Si O O O O O Si O O O O O Si O O Si Si Si O O O O O Si O Si O O Si O Si O O O O O O Si Si Si O Si O Si O O O O O Si Si Si O O O O O Hf O O O O O Hf O Hf O Hf O O O O Hf O O O O O Hf O Hf Hf O Hf O O Hf Hf O O O O Hf O O Hf O O Hf Hf O Hf Hf O Hf Hf O O O Hf O O O O Hf O Hf O O Hf Hf O O O O O O O Ca Ca Al O O O Al O", "tags": "100010010110110111110011000011111010011100101100100110011100101100100111222212212121221211222221122221211212112212211212111111212112211222111111111111111", "positions_angstrom": [[0.131, 0.948, 14.83], [0.858, 0.258, 6.803], [0.683, 7.931, 6.455], [0.767, 7.976, 8.086], [7.19, 3.774, 12.83], [5.648, 7.048, 6.71], [1.409, 3.101, 6.868], [4.844, 5.376, 12.628], [6.904, 7.275, 5.658], [0.144, 9.923, 14.093], [1.486, 7.533, 12.432], [8.52, 2.298, 8.331], [4.94, 2.752, 12.213], [4.953, 0.148, 11.676], [2.857, 6.079, 8.175], [1.035, 10.037, 12.73], [5.577, 3.983, 13.093], [4.896, 1.642, 11.023], [8.916, 7.494, 11.8], [2.18, 8.994, 10.256], [10.346, 3.455, 6.61], [1.143, 9.414, 5.921], [0.568, 8.748, 15.124], [8.219, 8.358, 12.98], [4.306, 6.373, 6.054], [8.108, 4.556, 7.109], [7.948, 8.412, 7.742], [8.141, 2.042, 5.858], [7.03, 9.326, 12.365], [7.492, 2.51, 9.594], [9.136, 4.923, 11.547], [2.508, 4.42, 10.379], [5.248, 6.468, 11.509], [8.178, 8.204, 6.122], [5.798, 9.315, 11.298], [1.36, 10.481, 8.326], [1.685, 6.778, 5.927], [3.457, 1.79, 10.263], [6.334, 9.304, 9.768], [5.544, 4.037, 14.697], [8.206, 0.493, 6.411], [6.148, 6.028, 7.858], [8.622, 3.503, 12.104], [6.993, 0.261, 7.506], [8.078, 4.644, 15.511], [1.175, 8.822, 11.572], [1.627, 2.932, 8.455], [8.802, 3.104, 6.934], [10.366, 9.135, 10.442], [5.395, 8.51, 7.439], [6.852, 3.969, 9.36], [8.428, 2.442, 10.903], [4.51, 6.219, 10.124], [9.749, 0.4, 6.925], [2.838, 5.842, 6.581], [2.862, 3.068, 9.486], [8.38, 6.216, 10.957], [6.813, 6.251, 11.311], [6.639, 9.308, 8.174], [1.596, 1.596, 6.235], [9.882, 2.452, 14.611], [2.412, 4.269, 6.295], [4.939, 8.031, 11.797], [6.154, 1.652, 9.97], [9.667, 7.594, 5.932], [8.064, 9.692, 5.416], [3.522, 5.255, 9.37], [0.899, 9.18, 9.176], [7.376, 5.182, 8.426], [8.411, 6.092, 9.33], [8.851, 9.914, 16.831], [4.108, 3.846, 8.719], [4.637, 6.535, 20.772], [4.307, 8.284, 22.583], [3.159, 10.034, 22.157], [7.116, 4.785, 22.537], [8.561, 4.97, 18.543], [9.56, 8.287, 22.58], [7.159, 10.038, 20.578], [9.732, 2.868, 13.066], [0.495, 1.285, 21.051], [9.124, 9.521, 13.633], [5.752, 4.784, 21.059], [8.621, 8.251, 18.695], [3.162, 3.034, 22.155], [1.864, 4.79, 22.533], [3.694, 3.052, 16.973], [7.165, 6.529, 20.576], [6.38, 3.23, 17.104], [7.416, 9.903, 18.423], [4.635, 3.035, 20.764], [4.633, 10.037, 20.773], [9.886, 6.538, 20.767], [1.862, 1.285, 22.523], [9.559, 4.79, 22.584], [2.353, 10.098, 18.504], [3.594, 6.36, 16.812], [8.415, 6.535, 22.16], [5.75, 1.287, 21.062], [9.557, 1.28, 22.579], [8.413, 3.036, 22.165], [3.688, 10.209, 16.947], [1.909, 3.039, 20.571], [2.307, 3.041, 18.557], [4.794, 4.777, 17.308], [7.165, 3.035, 20.579], [3.254, 8.245, 18.49], [9.885, 3.039, 20.775], [3.373, 1.338, 18.842], [9.942, 1.062, 17.244], [9.879, 10.035, 20.762], [7.118, 8.284, 22.529], [9.882, 4.875, 16.867], [1.909, 10.032, 20.57], [1.914, 6.534, 20.571], [7.701, 3.047, 18.593], [7.417, 6.631, 18.486], [4.304, 1.289, 22.583], [4.689, 8.29, 16.98], [3.161, 6.534, 22.158], [3.38, 4.801, 18.804], [4.91, 1.311, 17.167], [2.137, 6.466, 18.374], [6.209, 6.499, 16.718], [0.82, 6.506, 16.785], [0.808, 1.508, 18.801], [0.5, 4.789, 21.056], [4.403, 8.404, 15.054], [1.866, 8.287, 22.527], [8.435, 2.048, 15.235], [0.763, 8.118, 18.891], [8.413, 10.034, 22.159], [7.116, 1.289, 22.538], [10.192, 8.325, 17.145], [6.011, 8.218, 18.899], [4.306, 4.78, 22.578], [0.499, 8.288, 21.052], [5.748, 8.286, 21.059], [5.789, 1.51, 15.359], [6.082, 1.242, 18.849], [6.006, 4.928, 18.943], [8.562, 1.105, 18.726], [6.164, 9.79, 16.855], [0.858, 10.083, 17.231], [7.533, 7.443, 14.133], [5.99, 9.963, 14.552], [2.39, 7.457, 14.451], [7.527, 6.31, 15.47], [0.833, 4.654, 18.62], [8.797, 6.791, 16.635], [9.396, 3.002, 17.499], [6.926, 3.032, 15.391], [0.22, 3.568, 15.446]]}, "structure_after_r2SCAN": {"cell_angstrom": [10.5, 10.5, 28.0], "elements": "O Si Si O O Si Si O O Si O O O O O O Si Si O O O O O Si O O O O O Si O O Si Si Si O O O O O Si O Si O O Si O Si O O O O O O Si Si Si O Si O Si O O O O O Si Si Si O O O O O Hf O O O O O Hf O Hf O Hf O O O O Hf O O O O O Hf O Hf Hf O Hf O O Hf Hf O O O O Hf O O Hf O O Hf Hf O Hf Hf O Hf Hf O O O Hf O O O O Hf O Hf O O Hf Hf O O O O O O O Ca Ca Al O O O Al O", "tags": "100010010110110111110011000011111010011100101100100110011100101100100111222212212121221211222221122221211212112212211212111111212112211222111111111111111", "positions_angstrom": [[0.326, 0.904, 14.692], [0.858, 0.258, 6.803], [0.683, 7.931, 6.455], [0.767, 7.976, 8.086], [7.23, 3.614, 12.931], [5.648, 7.048, 6.71], [1.409, 3.101, 6.868], [4.912, 5.375, 12.628], [6.904, 7.275, 5.658], [0.316, 9.888, 13.954], [1.55, 7.474, 12.353], [8.52, 2.298, 8.331], [4.947, 2.786, 12.169], [5.02, 0.158, 11.705], [2.857, 6.079, 8.175], [1.268, 10.022, 12.64], [5.598, 3.964, 13.108], [4.889, 1.64, 11.012], [9.003, 7.461, 11.683], [2.239, 8.931, 10.167], [10.346, 3.455, 6.61], [1.143, 9.414, 5.921], [0.689, 8.68, 14.948], [8.364, 8.374, 12.857], [4.306, 6.373, 6.054], [8.108, 4.556, 7.109], [7.948, 8.412, 7.742], [8.141, 2.042, 5.858], [7.131, 9.314, 12.274], [7.458, 2.493, 9.568], [9.084, 4.856, 11.529], [2.496, 4.417, 10.382], [5.285, 6.467, 11.496], [8.178, 8.204, 6.122], [5.846, 9.317, 11.282], [1.36, 10.481, 8.326], [1.685, 6.778, 5.927], [3.432, 1.775, 10.278], [6.344, 9.318, 9.753], [5.604, 4.09, 14.715], [8.206, 0.493, 6.411], [6.148, 6.028, 7.858], [8.634, 3.418, 12.082], [6.993, 0.261, 7.506], [8.263, 4.579, 15.305], [1.297, 8.786, 11.516], [1.627, 2.932, 8.455], [8.802, 3.104, 6.934], [10.431, 9.166, 10.474], [5.395, 8.51, 7.439], [6.852, 3.969, 9.36], [8.358, 2.369, 10.895], [4.516, 6.198, 10.132], [9.749, 0.4, 6.925], [2.838, 5.842, 6.581], [2.854, 3.064, 9.496], [8.408, 6.18, 10.919], [6.843, 6.242, 11.277], [6.639, 9.308, 8.174], [1.596, 1.596, 6.235], [10.063, 2.4, 14.466], [2.412, 4.269, 6.295], [4.988, 8.035, 11.773], [6.099, 1.652, 9.909], [9.667, 7.594, 5.932], [8.064, 9.692, 5.416], [3.51, 5.252, 9.378], [0.899, 9.18, 9.176], [7.376, 5.182, 8.426], [8.442, 6.069, 9.298], [9.064, 9.844, 16.614], [4.102, 3.842, 8.733], [4.877, 6.456, 20.528], [4.547, 8.205, 22.339], [3.398, 9.956, 21.913], [7.355, 4.706, 22.293], [8.798, 4.9, 18.33], [9.8, 8.209, 22.336], [7.398, 9.959, 20.334], [9.839, 2.792, 12.921], [0.734, 1.206, 20.807], [9.31, 9.547, 13.415], [5.991, 4.705, 20.815], [8.832, 8.183, 18.476], [3.401, 2.956, 21.911], [2.103, 4.711, 22.289], [3.903, 2.975, 16.724], [7.404, 6.45, 20.332], [6.617, 3.112, 16.896], [7.622, 9.839, 18.175], [4.874, 2.956, 20.52], [4.873, 9.959, 20.529], [10.125, 6.46, 20.524], [2.102, 1.206, 22.279], [9.799, 4.711, 22.34], [2.589, 10.062, 18.264], [3.812, 6.286, 16.57], [8.654, 6.456, 21.916], [5.989, 1.208, 20.818], [9.797, 1.202, 22.335], [8.652, 2.957, 21.922], [3.901, 10.17, 16.696], [2.149, 2.96, 20.327], [2.551, 2.981, 18.316], [5.027, 4.698, 17.012], [7.404, 2.957, 20.335], [3.47, 8.191, 18.239], [10.125, 2.96, 20.531], [3.632, 1.291, 18.608], [10.161, 0.981, 17.041], [10.118, 9.956, 20.518], [7.358, 8.206, 22.285], [10.127, 4.813, 16.681], [2.149, 9.953, 20.326], [2.153, 6.456, 20.327], [7.947, 2.976, 18.368], [7.632, 6.554, 18.263], [4.543, 1.211, 22.339], [4.897, 8.223, 16.748], [3.401, 6.455, 21.914], [3.615, 4.723, 18.545], [5.135, 1.264, 16.941], [2.381, 6.394, 18.137], [6.426, 6.451, 16.488], [1.069, 6.45, 16.527], [1.067, 1.422, 18.567], [0.74, 4.71, 20.812], [4.523, 8.32, 14.846], [2.106, 8.208, 22.284], [8.638, 1.981, 15.111], [0.986, 8.014, 18.669], [8.652, 9.955, 21.915], [7.355, 1.21, 22.294], [10.392, 8.25, 16.958], [6.234, 8.155, 18.649], [4.545, 4.702, 22.334], [0.738, 8.21, 20.808], [5.987, 8.207, 20.815], [5.955, 1.524, 15.075], [6.309, 1.146, 18.616], [6.233, 4.858, 18.678], [8.787, 1.031, 18.507], [6.365, 9.75, 16.589], [1.07, 9.996, 17.028], [7.726, 7.446, 14.01], [5.99, 9.969, 14.324], [2.487, 7.307, 14.377], [7.75, 6.253, 15.279], [1.065, 4.606, 18.38], [9.026, 6.7, 16.438], [9.667, 2.936, 17.308], [7.136, 2.996, 15.166], [0.435, 3.529, 15.235]]}, "run_times": ["melt and quench of 2 cells with the learned potential PET-MAD, 64 runs (153 atoms): 3,004 to 7,152 s each on 4 vCPUs (AMD EPYC).", "r²SCAN relaxation, 128 runs (153 atoms): 80 to 699 s each on 16 vCPUs (AMD EPYC, Intel Xeon).", "HSE06 single point, 4 runs (153 atoms): 375 to 753 s each on 16 vCPUs (AMD EPYC, Intel Xeon)."]}